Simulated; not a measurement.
{"formula": "V3Mo2Ru", "space_group": "P4/mmm", "property": "Bader charges", "method": {"name": "r²SCAN, with Bader's analysis of the density", "program": "our DFT code", "known_error": "In our tests on over 100 crystals, our DFT code's and VASP's mean charges of an element differed by 0.01 e in the median, and by about 0.3 e at most, in perchlorates, where our DFT code's match a calculation with all the electrons."}, "notes": ["Sites are numbered by element in the order of the structure's list, and are given only where an element's atoms differ by 0.05 e or more.", "A Bader charge is not an oxidation state: in a salt it's usually smaller, and in an alloy it also counts how the atoms share the space.", "Our own script averages the atoms' charges, and gives any maximum of the density on a bond between two like atoms of a non-metal or metalloid to those atoms.", "Electrons between the atoms, as in an electride, count as an atom's unless the density has a maximum there."], "caution": "The crystal's structure or ground state is in some doubt; see the notes after the results.", "values": {"mean_charges_e": {"V": 0.81, "Mo": -0.61, "Ru": -1.2}, "charges_of_unlike_sites_e": {"V1": 0.68, "V2": 0.87}, "mean_basin_volumes_Å3": {"V": 10.2, "Mo": 17.4, "Ru": 18.4}}, "structure": {"cell": {"a": 3.03, "c": 9.142}, "sites": [["V", "1a", 0, 0, 0], ["V", "2g", 0, 0, 0.3343], ["Mo", "2h", 0.5, 0.5, 0.1691], ["Ru", "1d", 0.5, 0.5, 0.5]], "relaxed_in": "r²SCAN", "starting_structure": "a calculated one from the Alexandria database"}, "ground_state": {"method": "r²SCAN", "program": "our DFT code", "energy_above_hull_meV_per_atom": 25, "magnetic_order": "none"}, "notes_on_the_results": {"notes": ["The remaining notes are on the crystal's structure and ground state.", "Another structure of this formula, one from Alexandria in space group Cmmm, lies 22 meV per atom below the crystal."]}, "run_times": {"this_property": ["Our DFT code, r²SCAN single point with Bader charges (6 atoms, 1,024 k-points): 13 s on 4 vCPUs (AMD EPYC)."]}}